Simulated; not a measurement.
{"series": "Core levels after adsorption of APTES on hydroxylated crystalline oxides", "what_changes": "the oxide", "about": "These values are gathered from the members' own records, and the series may have further members that aren't given here. A pair of members is compared in the methods that have both. The methods disagree on it if two put it in opposite orders, each by more than any stated margin, and it's otherwise too close to tell if one is within that margin. Signs are counted likewise. A percentage is null where the mean size is within the margin. Agreement between methods doesn't show that they're right.", "quantities": [{"quantity": "Si 2p3/2 binding energy from the clean face's vacuum level, in eV", "methods_and_checks": ["Plane-wave PAW DFT in VASP 6.6.1, as the difference of total energies with and without a core hole, corrected on a surface for the hole's periodic images. Each functional takes the same structure, which r²SCAN+rVV10 in our DFT code relaxed, mostly from a learned potential's proposal. Each element's binding energies are tied to one measured line, so the functionals' agreement on their size shows little, and it's their changes between members that test them. The runs have a frozen core, and on our test molecules r²SCAN's 2p shifts of Al, Si, P and S were on average 6 to 7% larger than all-electron PySCF's, by up to 0.6 eV, and some metals' were off by as large a share or more. A small shift whose initial- and final-state parts nearly cancel can be off by a larger one. A member with unlike atoms of an element gives the sort that its note names. Unless the quantity names an element, that atom can be of another element from one member to the next, as the one that binds comes first. Outside metals each face has its own zero, its vacuum level, so a change of binding energy between faces includes that of their potentials, and spectra wouldn't show it as it stands. Members can differ in their site and coverage, and their own records have the known errors."], "members": [{"member": "hydroxylated α-Al₂O₃(0001), with 15.3 bridging OH per nm²", "note": "2p3/2 of Si in APTES (which has no bond to the surface), bonded to 3 O and C; its sort is unchecked against measurements", "r²SCAN": 106.68, "HSE06": 106.72, "PBEsol": 106.54}, {"member": "α-cristobalite SiO₂(101) with 4.9 single silanols per nm²", "note": "2p3/2 of Si in APTES (which has no bond to the surface), bonded to 3 O and C; its sort is unchecked against measurements", "r²SCAN": 107.22, "HSE06": 107.26, "PBEsol": 107.08}, {"member": "hydroxylated monoclinic ZrO₂(-111), with 4.5 bridging OH per nm²", "note": "2p3/2 of Si in APTES, bonded to 3 O and C; its sort is unchecked against measurements", "r²SCAN": 107.09, "HSE06": 107.14, "PBEsol": 106.95}, {"member": "hydroxylated monoclinic HfO₂(-111), with 2.3 terminal OH and 2.3 bridging OH per nm²", "note": "2p3/2 of Si in APTES, bonded to 3 O and C, and to O of the surface; its own record has a doubt; its sort is unchecked against measurements", "r²SCAN": 106.7, "HSE06": 106.74, "PBEsol": 106.52}], "agreement": {"margin": 0.1, "all methods": {"on_each_member's_sign": {"agree": 4, "disagree": 0}, "on_each_pair's_order": {"agree": 5, "disagree": 0, "too_close_to_tell": 1}}, "HSE06 against r²SCAN": {"on_each_member's_sign": {"agree": 4, "disagree": 0}, "on_each_pair's_order": {"agree": 5, "disagree": 0, "too_close_to_tell": 1}, "mean_difference": 0.0425, "mean_absolute_difference_as_percent_of_the_mean_size": 0.0, "mean_absolute_difference_in_changes_between_members_as_percent_of_their_mean_size": 1.5}, "PBEsol against r²SCAN": {"on_each_member's_sign": {"agree": 4, "disagree": 0}, "on_each_pair's_order": {"agree": 5, "disagree": 0, "too_close_to_tell": 1}, "mean_difference": -0.15, "mean_absolute_difference_as_percent_of_the_mean_size": 0.1, "mean_absolute_difference_in_changes_between_members_as_percent_of_their_mean_size": 6.0}}}, {"quantity": "shift from free APTES's Si bonded to 3 O and C, in eV", "methods_and_checks": ["Plane-wave PAW DFT in VASP 6.6.1, as the difference of total energies with and without a core hole, corrected on a surface for the hole's periodic images. Each functional takes the same structure, which r²SCAN+rVV10 in our DFT code relaxed, mostly from a learned potential's proposal. Each element's binding energies are tied to one measured line, so the functionals' agreement on their size shows little, and it's their changes between members that test them. The runs have a frozen core, and on our test molecules r²SCAN's 2p shifts of Al, Si, P and S were on average 6 to 7% larger than all-electron PySCF's, by up to 0.6 eV, and some metals' were off by as large a share or more. A small shift whose initial- and final-state parts nearly cancel can be off by a larger one. A member with unlike atoms of an element gives the sort that its note names. Unless the quantity names an element, that atom can be of another element from one member to the next, as the one that binds comes first. Outside metals each face has its own zero, its vacuum level, so a change of binding energy between faces includes that of their potentials, and spectra wouldn't show it as it stands. Members can differ in their site and coverage, and their own records have the known errors."], "members": [{"member": "hydroxylated α-Al₂O₃(0001), with 15.3 bridging OH per nm²", "note": "2p3/2 of Si in APTES (which has no bond to the surface), bonded to 3 O and C; counted from free APTES's Si bonded to 3 O and C; its sort is unchecked against measurements", "r²SCAN": -0.16, "HSE06": -0.16, "PBEsol": -0.2}, {"member": "α-cristobalite SiO₂(101) with 4.9 single silanols per nm²", "note": "2p3/2 of Si in APTES (which has no bond to the surface), bonded to 3 O and C; counted from free APTES's Si bonded to 3 O and C; its sort is unchecked against measurements", "r²SCAN": 0.38, "HSE06": 0.38, "PBEsol": 0.34}, {"member": "hydroxylated monoclinic ZrO₂(-111), with 4.5 bridging OH per nm²", "note": "2p3/2 of Si in APTES, bonded to 3 O and C; counted from free APTES's Si bonded to 3 O and C; its sort is unchecked against measurements", "r²SCAN": 0.25, "HSE06": 0.27, "PBEsol": 0.21}, {"member": "hydroxylated monoclinic HfO₂(-111), with 2.3 terminal OH and 2.3 bridging OH per nm²", "note": "2p3/2 of Si in APTES, bonded to 3 O and C, and to O of the surface; counted from free APTES's Si bonded to 3 O and C; its own record has a doubt; its sort is unchecked against measurements", "r²SCAN": -0.14, "HSE06": -0.14, "PBEsol": -0.21}], "agreement": {"margin": 0.1, "all methods": {"on_each_member's_sign": {"agree": 4, "disagree": 0}, "on_each_pair's_order": {"agree": 5, "disagree": 0, "too_close_to_tell": 1}}, "HSE06 against r²SCAN": {"on_each_member's_sign": {"agree": 4, "disagree": 0}, "on_each_pair's_order": {"agree": 5, "disagree": 0, "too_close_to_tell": 1}, "mean_difference": 0.005, "mean_absolute_difference_as_percent_of_the_mean_size": 2.2, "mean_absolute_difference_in_changes_between_members_as_percent_of_their_mean_size": 3.0}, "PBEsol against r²SCAN": {"on_each_member's_sign": {"agree": 4, "disagree": 0}, "on_each_pair's_order": {"agree": 5, "disagree": 0, "too_close_to_tell": 1}, "mean_difference": -0.0475, "mean_absolute_difference_as_percent_of_the_mean_size": 20.4, "mean_absolute_difference_in_changes_between_members_as_percent_of_their_mean_size": 4.5}}}, {"quantity": "O 1s binding energy from the clean face's vacuum level, in eV", "methods_and_checks": ["Plane-wave PAW DFT in VASP 6.6.1, as the difference of total energies with and without a core hole, corrected on a surface for the hole's periodic images. Each functional takes the same structure, which r²SCAN+rVV10 in our DFT code relaxed, mostly from a learned potential's proposal. Each element's binding energies are tied to one measured line, so the functionals' agreement on their size shows little, and it's their changes between members that test them. The runs have a frozen core, and on our test molecules r²SCAN's 2p shifts of Al, Si, P and S were on average 6 to 7% larger than all-electron PySCF's, by up to 0.6 eV, and some metals' were off by as large a share or more. A small shift whose initial- and final-state parts nearly cancel can be off by a larger one. A member with unlike atoms of an element gives the sort that its note names. Unless the quantity names an element, that atom can be of another element from one member to the next, as the one that binds comes first. Outside metals each face has its own zero, its vacuum level, so a change of binding energy between faces includes that of their potentials, and spectra wouldn't show it as it stands. Members can differ in their site and coverage, and their own records have the known errors."], "members": [{"member": "hydroxylated α-Al₂O₃(0001), with 15.3 bridging OH per nm²", "note": "1s of O in APTES (which has no bond to the surface), bonded to C and Si; its sort is unchecked against measurements", "r²SCAN": 537.2, "HSE06": 537.17, "PBEsol": 537.24}, {"member": "α-cristobalite SiO₂(101) with 4.9 single silanols per nm²", "note": "1s of O in APTES (which has no bond to the surface), bonded to C and Si; the mean of 2 at 537.47 and 1 at 537.81 in r²SCAN; its sort is unchecked against measurements", "r²SCAN": 537.59, "HSE06": 537.55, "PBEsol": 537.64}, {"member": "hydroxylated monoclinic ZrO₂(-111), with 4.5 bridging OH per nm²", "note": "1s of O in APTES, bonded to C and Si; its sort is unchecked against measurements", "r²SCAN": 537.62, "HSE06": 537.61, "PBEsol": 537.66}, {"member": "hydroxylated monoclinic HfO₂(-111), with 2.3 terminal OH and 2.3 bridging OH per nm²", "note": "1s of O in APTES, bonded to C and Si, and to Hf of the surface; its own record has a doubt; its sort is unchecked against measurements", "r²SCAN": 536.34, "HSE06": 536.32, "PBEsol": 536.48}], "agreement": {"margin": 0.1, "all methods": {"on_each_member's_sign": {"agree": 4, "disagree": 0}, "on_each_pair's_order": {"agree": 5, "disagree": 0, "too_close_to_tell": 1}}, "HSE06 against r²SCAN": {"on_each_member's_sign": {"agree": 4, "disagree": 0}, "on_each_pair's_order": {"agree": 5, "disagree": 0, "too_close_to_tell": 1}, "mean_difference": -0.025, "mean_absolute_difference_as_percent_of_the_mean_size": 0.0, "mean_absolute_difference_in_changes_between_members_as_percent_of_their_mean_size": 2.4}, "PBEsol against r²SCAN": {"on_each_member's_sign": {"agree": 4, "disagree": 0}, "on_each_pair's_order": {"agree": 5, "disagree": 0, "too_close_to_tell": 1}, "mean_difference": 0.0675, "mean_absolute_difference_as_percent_of_the_mean_size": 0.0, "mean_absolute_difference_in_changes_between_members_as_percent_of_their_mean_size": 7.3}}}, {"quantity": "shift from free APTES's O bonded to C and Si, in eV", "methods_and_checks": ["Plane-wave PAW DFT in VASP 6.6.1, as the difference of total energies with and without a core hole, corrected on a surface for the hole's periodic images. Each functional takes the same structure, which r²SCAN+rVV10 in our DFT code relaxed, mostly from a learned potential's proposal. Each element's binding energies are tied to one measured line, so the functionals' agreement on their size shows little, and it's their changes between members that test them. The runs have a frozen core, and on our test molecules r²SCAN's 2p shifts of Al, Si, P and S were on average 6 to 7% larger than all-electron PySCF's, by up to 0.6 eV, and some metals' were off by as large a share or more. A small shift whose initial- and final-state parts nearly cancel can be off by a larger one. A member with unlike atoms of an element gives the sort that its note names. Unless the quantity names an element, that atom can be of another element from one member to the next, as the one that binds comes first. Outside metals each face has its own zero, its vacuum level, so a change of binding energy between faces includes that of their potentials, and spectra wouldn't show it as it stands. Members can differ in their site and coverage, and their own records have the known errors."], "members": [{"member": "hydroxylated α-Al₂O₃(0001), with 15.3 bridging OH per nm²", "note": "1s of O in APTES (which has no bond to the surface), bonded to C and Si; counted from free APTES's O bonded to C and Si; its sort is unchecked against measurements", "r²SCAN": -0.11, "HSE06": -0.11, "PBEsol": -0.16}, {"member": "α-cristobalite SiO₂(101) with 4.9 single silanols per nm²", "note": "1s of O in APTES (which has no bond to the surface), bonded to C and Si; the mean of 2 at 0.16 and 1 at 0.50 in r²SCAN; counted from free APTES's O bonded to C and Si; its sort is unchecked against measurements", "r²SCAN": 0.27, "HSE06": 0.27, "PBEsol": 0.23}, {"member": "hydroxylated monoclinic ZrO₂(-111), with 4.5 bridging OH per nm²", "note": "1s of O in APTES, bonded to C and Si; counted from free APTES's O bonded to C and Si; its sort is unchecked against measurements", "r²SCAN": 0.3, "HSE06": 0.33, "PBEsol": 0.26}, {"member": "hydroxylated monoclinic HfO₂(-111), with 2.3 terminal OH and 2.3 bridging OH per nm²", "note": "1s of O in APTES, bonded to C and Si, and to Hf of the surface; counted from free APTES's O bonded to C and Si; its own record has a doubt; its sort is unchecked against measurements", "r²SCAN": -0.97, "HSE06": -0.97, "PBEsol": -0.93}], "agreement": {"margin": 0.1, "all methods": {"on_each_member's_sign": {"agree": 4, "disagree": 0}, "on_each_pair's_order": {"agree": 5, "disagree": 0, "too_close_to_tell": 1}}, "HSE06 against r²SCAN": {"on_each_member's_sign": {"agree": 4, "disagree": 0}, "on_each_pair's_order": {"agree": 5, "disagree": 0, "too_close_to_tell": 1}, "mean_difference": 0.0075, "mean_absolute_difference_as_percent_of_the_mean_size": 1.8, "mean_absolute_difference_in_changes_between_members_as_percent_of_their_mean_size": 2.1}, "PBEsol against r²SCAN": {"on_each_member's_sign": {"agree": 4, "disagree": 0}, "on_each_pair's_order": {"agree": 5, "disagree": 0, "too_close_to_tell": 1}, "mean_difference": -0.0225, "mean_absolute_difference_as_percent_of_the_mean_size": 10.3, "mean_absolute_difference_in_changes_between_members_as_percent_of_their_mean_size": 6.4}}}, {"quantity": "N 1s binding energy from the clean face's vacuum level, in eV", "methods_and_checks": ["Plane-wave PAW DFT in VASP 6.6.1, as the difference of total energies with and without a core hole, corrected on a surface for the hole's periodic images. Each functional takes the same structure, which r²SCAN+rVV10 in our DFT code relaxed, mostly from a learned potential's proposal. Each element's binding energies are tied to one measured line, so the functionals' agreement on their size shows little, and it's their changes between members that test them. The runs have a frozen core, and on our test molecules r²SCAN's 2p shifts of Al, Si, P and S were on average 6 to 7% larger than all-electron PySCF's, by up to 0.6 eV, and some metals' were off by as large a share or more. A small shift whose initial- and final-state parts nearly cancel can be off by a larger one. A member with unlike atoms of an element gives the sort that its note names. Unless the quantity names an element, that atom can be of another element from one member to the next, as the one that binds comes first. Outside metals each face has its own zero, its vacuum level, so a change of binding energy between faces includes that of their potentials, and spectra wouldn't show it as it stands. Members can differ in their site and coverage, and their own records have the known errors."], "members": [{"member": "hydroxylated α-Al₂O₃(0001), with 15.3 bridging OH per nm²", "note": "1s of N in APTES (which has no bond to the surface), bonded to 2 H and C; its sort is unchecked against measurements", "r²SCAN": 403.86, "HSE06": 403.88, "PBEsol": 403.86}, {"member": "α-cristobalite SiO₂(101) with 4.9 single silanols per nm²", "note": "1s of N in APTES (which has no bond to the surface), bonded to 2 H and C; its sort is unchecked against measurements", "r²SCAN": 405.01, "HSE06": 405.03, "PBEsol": 405.02}, {"member": "hydroxylated monoclinic ZrO₂(-111), with 4.5 bridging OH per nm²", "note": "1s of N in APTES, bonded to 2 H and C, and to Zr of the surface; its sort is unchecked against measurements", "r²SCAN": 404.03, "HSE06": 404.11, "PBEsol": 404.04}, {"member": "hydroxylated monoclinic HfO₂(-111), with 2.3 terminal OH and 2.3 bridging OH per nm²", "note": "1s of N in APTES, bonded to 2 H and C, and to Hf of the surface; its own record has a doubt; its sort is unchecked against measurements", "r²SCAN": 404.96, "HSE06": 405.03, "PBEsol": 404.93}], "agreement": {"margin": 0.1, "all methods": {"on_each_member's_sign": {"agree": 4, "disagree": 0}, "on_each_pair's_order": {"agree": 5, "disagree": 0, "too_close_to_tell": 1}}, "HSE06 against r²SCAN": {"on_each_member's_sign": {"agree": 4, "disagree": 0}, "on_each_pair's_order": {"agree": 5, "disagree": 0, "too_close_to_tell": 1}, "mean_difference": 0.0475, "mean_absolute_difference_as_percent_of_the_mean_size": 0.0, "mean_absolute_difference_in_changes_between_members_as_percent_of_their_mean_size": 5.3}, "PBEsol against r²SCAN": {"on_each_member's_sign": {"agree": 4, "disagree": 0}, "on_each_pair's_order": {"agree": 5, "disagree": 0, "too_close_to_tell": 1}, "mean_difference": -0.0025, "mean_absolute_difference_as_percent_of_the_mean_size": 0.0, "mean_absolute_difference_in_changes_between_members_as_percent_of_their_mean_size": 3.0}}}, {"quantity": "shift from free APTES's N bonded to 2 H and C, in eV", "methods_and_checks": ["Plane-wave PAW DFT in VASP 6.6.1, as the difference of total energies with and without a core hole, corrected on a surface for the hole's periodic images. Each functional takes the same structure, which r²SCAN+rVV10 in our DFT code relaxed, mostly from a learned potential's proposal. Each element's binding energies are tied to one measured line, so the functionals' agreement on their size shows little, and it's their changes between members that test them. The runs have a frozen core, and on our test molecules r²SCAN's 2p shifts of Al, Si, P and S were on average 6 to 7% larger than all-electron PySCF's, by up to 0.6 eV, and some metals' were off by as large a share or more. A small shift whose initial- and final-state parts nearly cancel can be off by a larger one. A member with unlike atoms of an element gives the sort that its note names. Unless the quantity names an element, that atom can be of another element from one member to the next, as the one that binds comes first. Outside metals each face has its own zero, its vacuum level, so a change of binding energy between faces includes that of their potentials, and spectra wouldn't show it as it stands. Members can differ in their site and coverage, and their own records have the known errors."], "members": [{"member": "hydroxylated α-Al₂O₃(0001), with 15.3 bridging OH per nm²", "note": "1s of N in APTES (which has no bond to the surface), bonded to 2 H and C; counted from free APTES's N bonded to 2 H and C; its sort is unchecked against measurements", "r²SCAN": -0.7, "HSE06": -0.68, "PBEsol": -0.75}, {"member": "α-cristobalite SiO₂(101) with 4.9 single silanols per nm²", "note": "1s of N in APTES (which has no bond to the surface), bonded to 2 H and C; counted from free APTES's N bonded to 2 H and C; its sort is unchecked against measurements", "r²SCAN": 0.45, "HSE06": 0.46, "PBEsol": 0.41}, {"member": "hydroxylated monoclinic ZrO₂(-111), with 4.5 bridging OH per nm²", "note": "1s of N in APTES, bonded to 2 H and C, and to Zr of the surface; counted from free APTES's N bonded to 2 H and C; its sort is unchecked against measurements", "r²SCAN": -0.53, "HSE06": -0.45, "PBEsol": -0.57}, {"member": "hydroxylated monoclinic HfO₂(-111), with 2.3 terminal OH and 2.3 bridging OH per nm²", "note": "1s of N in APTES, bonded to 2 H and C, and to Hf of the surface; counted from free APTES's N bonded to 2 H and C; its own record has a doubt; its sort is unchecked against measurements", "r²SCAN": 0.4, "HSE06": 0.47, "PBEsol": 0.33}], "agreement": {"margin": 0.1, "all methods": {"on_each_member's_sign": {"agree": 4, "disagree": 0}, "on_each_pair's_order": {"agree": 5, "disagree": 0, "too_close_to_tell": 1}}, "HSE06 against r²SCAN": {"on_each_member's_sign": {"agree": 4, "disagree": 0}, "on_each_pair's_order": {"agree": 5, "disagree": 0, "too_close_to_tell": 1}, "mean_difference": 0.045, "mean_absolute_difference_as_percent_of_the_mean_size": 8.7, "mean_absolute_difference_in_changes_between_members_as_percent_of_their_mean_size": 5.9}, "PBEsol against r²SCAN": {"on_each_member's_sign": {"agree": 4, "disagree": 0}, "on_each_pair's_order": {"agree": 5, "disagree": 0, "too_close_to_tell": 1}, "mean_difference": -0.05, "mean_absolute_difference_as_percent_of_the_mean_size": 9.6, "mean_absolute_difference_in_changes_between_members_as_percent_of_their_mean_size": 2.3}}}, {"quantity": "C 1s binding energy from the clean face's vacuum level, in eV", "methods_and_checks": ["Plane-wave PAW DFT in VASP 6.6.1, as the difference of total energies with and without a core hole, corrected on a surface for the hole's periodic images. Each functional takes the same structure, which r²SCAN+rVV10 in our DFT code relaxed, mostly from a learned potential's proposal. Each element's binding energies are tied to one measured line, so the functionals' agreement on their size shows little, and it's their changes between members that test them. The runs have a frozen core, and on our test molecules r²SCAN's 2p shifts of Al, Si, P and S were on average 6 to 7% larger than all-electron PySCF's, by up to 0.6 eV, and some metals' were off by as large a share or more. A small shift whose initial- and final-state parts nearly cancel can be off by a larger one. A member with unlike atoms of an element gives the sort that its note names. Unless the quantity names an element, that atom can be of another element from one member to the next, as the one that binds comes first. Outside metals each face has its own zero, its vacuum level, so a change of binding energy between faces includes that of their potentials, and spectra wouldn't show it as it stands. Members can differ in their site and coverage, and their own records have the known errors."], "members": [{"member": "hydroxylated α-Al₂O₃(0001), with 15.3 bridging OH per nm²", "note": "1s of C in APTES (which has no bond to the surface), bonded to 2 H, O and C; its sort is unchecked against measurements", "r²SCAN": 291.39, "HSE06": 291.43, "PBEsol": 291.31}, {"member": "α-cristobalite SiO₂(101) with 4.9 single silanols per nm²", "note": "1s of C in APTES (which has no bond to the surface), bonded to 2 H, O and C; its sort is unchecked against measurements", "r²SCAN": 292.26, "HSE06": 292.29, "PBEsol": 292.21}, {"member": "hydroxylated monoclinic ZrO₂(-111), with 4.5 bridging OH per nm²", "note": "1s of C in APTES, bonded to 2 H, N and C; its sort is unchecked against measurements", "r²SCAN": 290.58, "HSE06": 290.63, "PBEsol": 290.55}, {"member": "hydroxylated monoclinic HfO₂(-111), with 2.3 terminal OH and 2.3 bridging OH per nm²", "note": "1s of C in APTES, bonded to 2 H, O and C; its own record has a doubt; its sort is unchecked against measurements", "r²SCAN": 291.28, "HSE06": 291.33, "PBEsol": 291.22}]}, {"quantity": "shift from free APTES's C bonded to 2 H, O and C, in eV", "methods_and_checks": ["Plane-wave PAW DFT in VASP 6.6.1, as the difference of total energies with and without a core hole, corrected on a surface for the hole's periodic images. Each functional takes the same structure, which r²SCAN+rVV10 in our DFT code relaxed, mostly from a learned potential's proposal. Each element's binding energies are tied to one measured line, so the functionals' agreement on their size shows little, and it's their changes between members that test them. The runs have a frozen core, and on our test molecules r²SCAN's 2p shifts of Al, Si, P and S were on average 6 to 7% larger than all-electron PySCF's, by up to 0.6 eV, and some metals' were off by as large a share or more. A small shift whose initial- and final-state parts nearly cancel can be off by a larger one. A member with unlike atoms of an element gives the sort that its note names. Unless the quantity names an element, that atom can be of another element from one member to the next, as the one that binds comes first. Outside metals each face has its own zero, its vacuum level, so a change of binding energy between faces includes that of their potentials, and spectra wouldn't show it as it stands. Members can differ in their site and coverage, and their own records have the known errors."], "members": [{"member": "hydroxylated α-Al₂O₃(0001), with 15.3 bridging OH per nm²", "note": "1s of C in APTES (which has no bond to the surface), bonded to 2 H, O and C; counted from free APTES's C bonded to 2 H, O and C; its sort is unchecked against measurements", "r²SCAN": -0.49, "HSE06": -0.49, "PBEsol": -0.55}, {"member": "α-cristobalite SiO₂(101) with 4.9 single silanols per nm²", "note": "1s of C in APTES (which has no bond to the surface), bonded to 2 H, O and C; counted from free APTES's C bonded to 2 H, O and C; its sort is unchecked against measurements", "r²SCAN": 0.37, "HSE06": 0.37, "PBEsol": 0.34}, {"member": "hydroxylated monoclinic ZrO₂(-111), with 4.5 bridging OH per nm²", "note": "1s of C in APTES, bonded to 2 H, O and C; counted from free APTES's C bonded to 2 H, O and C; its sort is unchecked against measurements", "r²SCAN": -0.21, "HSE06": -0.2, "PBEsol": -0.27}, {"member": "hydroxylated monoclinic HfO₂(-111), with 2.3 terminal OH and 2.3 bridging OH per nm²", "note": "1s of C in APTES, bonded to 2 H, O and C; counted from free APTES's C bonded to 2 H, O and C; its own record has a doubt; its sort is unchecked against measurements", "r²SCAN": -0.6, "HSE06": -0.58, "PBEsol": -0.65}], "agreement": {"margin": 0.1, "all methods": {"on_each_member's_sign": {"agree": 4, "disagree": 0}, "on_each_pair's_order": {"agree": 5, "disagree": 0, "too_close_to_tell": 1}}, "HSE06 against r²SCAN": {"on_each_member's_sign": {"agree": 4, "disagree": 0}, "on_each_pair's_order": {"agree": 5, "disagree": 0, "too_close_to_tell": 1}, "mean_difference": 0.0075, "mean_absolute_difference_as_percent_of_the_mean_size": 1.8, "mean_absolute_difference_in_changes_between_members_as_percent_of_their_mean_size": 2.2}, "PBEsol against r²SCAN": {"on_each_member's_sign": {"agree": 4, "disagree": 0}, "on_each_pair's_order": {"agree": 5, "disagree": 0, "too_close_to_tell": 1}, "mean_difference": -0.05, "mean_absolute_difference_as_percent_of_the_mean_size": 12.0, "mean_absolute_difference_in_changes_between_members_as_percent_of_their_mean_size": 3.1}}}, {"quantity": "shift from free APTES's C bonded to 2 H, C and Si, in eV", "methods_and_checks": ["Plane-wave PAW DFT in VASP 6.6.1, as the difference of total energies with and without a core hole, corrected on a surface for the hole's periodic images. Each functional takes the same structure, which r²SCAN+rVV10 in our DFT code relaxed, mostly from a learned potential's proposal. Each element's binding energies are tied to one measured line, so the functionals' agreement on their size shows little, and it's their changes between members that test them. The runs have a frozen core, and on our test molecules r²SCAN's 2p shifts of Al, Si, P and S were on average 6 to 7% larger than all-electron PySCF's, by up to 0.6 eV, and some metals' were off by as large a share or more. A small shift whose initial- and final-state parts nearly cancel can be off by a larger one. A member with unlike atoms of an element gives the sort that its note names. Unless the quantity names an element, that atom can be of another element from one member to the next, as the one that binds comes first. Outside metals each face has its own zero, its vacuum level, so a change of binding energy between faces includes that of their potentials, and spectra wouldn't show it as it stands. Members can differ in their site and coverage, and their own records have the known errors."], "members": [{"member": "hydroxylated α-Al₂O₃(0001), with 15.3 bridging OH per nm²", "note": "1s of C in APTES (which has no bond to the surface), bonded to 2 H, C and Si; counted from free APTES's C bonded to 2 H, C and Si; its sort is unchecked against measurements", "r²SCAN": -0.47, "HSE06": -0.47, "PBEsol": -0.51}, {"member": "α-cristobalite SiO₂(101) with 4.9 single silanols per nm²", "note": "1s of C in APTES (which has no bond to the surface), bonded to 2 H, C and Si; counted from free APTES's C bonded to 2 H, C and Si; its sort is unchecked against measurements", "r²SCAN": 0.36, "HSE06": 0.35, "PBEsol": 0.31}, {"member": "hydroxylated monoclinic ZrO₂(-111), with 4.5 bridging OH per nm²", "note": "1s of C in APTES, bonded to 2 H, C and Si; counted from free APTES's C bonded to 2 H, C and Si; its sort is unchecked against measurements", "r²SCAN": 0.33, "HSE06": 0.35, "PBEsol": 0.29}, {"member": "hydroxylated monoclinic HfO₂(-111), with 2.3 terminal OH and 2.3 bridging OH per nm²", "note": "1s of C in APTES, bonded to 2 H, C and Si; counted from free APTES's C bonded to 2 H, C and Si; its own record has a doubt; its sort is unchecked against measurements", "r²SCAN": -0.74, "HSE06": -0.75, "PBEsol": -0.77}], "agreement": {"margin": 0.1, "all methods": {"on_each_member's_sign": {"agree": 4, "disagree": 0}, "on_each_pair's_order": {"agree": 5, "disagree": 0, "too_close_to_tell": 1}}, "HSE06 against r²SCAN": {"on_each_member's_sign": {"agree": 4, "disagree": 0}, "on_each_pair's_order": {"agree": 5, "disagree": 0, "too_close_to_tell": 1}, "mean_difference": 0.0, "mean_absolute_difference_as_percent_of_the_mean_size": 2.1, "mean_absolute_difference_in_changes_between_members_as_percent_of_their_mean_size": 2.4}, "PBEsol against r²SCAN": {"on_each_member's_sign": {"agree": 4, "disagree": 0}, "on_each_pair's_order": {"agree": 5, "disagree": 0, "too_close_to_tell": 1}, "mean_difference": -0.04, "mean_absolute_difference_as_percent_of_the_mean_size": 8.4, "mean_absolute_difference_in_changes_between_members_as_percent_of_their_mean_size": 1.5}}}, {"quantity": "shift from free APTES's C bonded to 2 H, N and C, in eV", "methods_and_checks": ["Plane-wave PAW DFT in VASP 6.6.1, as the difference of total energies with and without a core hole, corrected on a surface for the hole's periodic images. Each functional takes the same structure, which r²SCAN+rVV10 in our DFT code relaxed, mostly from a learned potential's proposal. Each element's binding energies are tied to one measured line, so the functionals' agreement on their size shows little, and it's their changes between members that test them. The runs have a frozen core, and on our test molecules r²SCAN's 2p shifts of Al, Si, P and S were on average 6 to 7% larger than all-electron PySCF's, by up to 0.6 eV, and some metals' were off by as large a share or more. A small shift whose initial- and final-state parts nearly cancel can be off by a larger one. A member with unlike atoms of an element gives the sort that its note names. Unless the quantity names an element, that atom can be of another element from one member to the next, as the one that binds comes first. Outside metals each face has its own zero, its vacuum level, so a change of binding energy between faces includes that of their potentials, and spectra wouldn't show it as it stands. Members can differ in their site and coverage, and their own records have the known errors."], "members": [{"member": "hydroxylated α-Al₂O₃(0001), with 15.3 bridging OH per nm²", "note": "1s of C in APTES (which has no bond to the surface), bonded to 2 H, N and C; counted from free APTES's C bonded to 2 H, N and C; its sort is unchecked against measurements", "r²SCAN": -0.26, "HSE06": -0.26, "PBEsol": -0.31}, {"member": "α-cristobalite SiO₂(101) with 4.9 single silanols per nm²", "note": "1s of C in APTES (which has no bond to the surface), bonded to 2 H, N and C; counted from free APTES's C bonded to 2 H, N and C; its sort is unchecked against measurements", "r²SCAN": 0.55, "HSE06": 0.55, "PBEsol": 0.52}, {"member": "hydroxylated monoclinic ZrO₂(-111), with 4.5 bridging OH per nm²", "note": "1s of C in APTES, bonded to 2 H, N and C; counted from free APTES's C bonded to 2 H, N and C; its sort is unchecked against measurements", "r²SCAN": -0.36, "HSE06": -0.34, "PBEsol": -0.42}, {"member": "hydroxylated monoclinic HfO₂(-111), with 2.3 terminal OH and 2.3 bridging OH per nm²", "note": "1s of C in APTES, bonded to 2 H, N and C; counted from free APTES's C bonded to 2 H, N and C; its own record has a doubt; its sort is unchecked against measurements", "r²SCAN": 0.1, "HSE06": 0.13, "PBEsol": 0.04}], "agreement": {"margin": 0.1, "all methods": {"on_each_member's_sign": {"agree": 3, "disagree": 0, "too_close_to_tell": 1}, "on_each_pair's_order": {"agree": 5, "disagree": 0, "too_close_to_tell": 1}}, "HSE06 against r²SCAN": {"on_each_member's_sign": {"agree": 3, "disagree": 0, "too_close_to_tell": 1}, "on_each_pair's_order": {"agree": 5, "disagree": 0, "too_close_to_tell": 1}, "mean_difference": 0.0125, "mean_absolute_difference_as_percent_of_the_mean_size": 3.9, "mean_absolute_difference_in_changes_between_members_as_percent_of_their_mean_size": 3.6}, "PBEsol against r²SCAN": {"on_each_member's_sign": {"agree": 3, "disagree": 0, "too_close_to_tell": 1}, "on_each_pair's_order": {"agree": 5, "disagree": 0, "too_close_to_tell": 1}, "mean_difference": -0.05, "mean_absolute_difference_as_percent_of_the_mean_size": 15.7, "mean_absolute_difference_in_changes_between_members_as_percent_of_their_mean_size": 3.2}}}, {"quantity": "shift from free APTES's C bonded to 3 H and C, in eV", "methods_and_checks": ["Plane-wave PAW DFT in VASP 6.6.1, as the difference of total energies with and without a core hole, corrected on a surface for the hole's periodic images. Each functional takes the same structure, which r²SCAN+rVV10 in our DFT code relaxed, mostly from a learned potential's proposal. Each element's binding energies are tied to one measured line, so the functionals' agreement on their size shows little, and it's their changes between members that test them. The runs have a frozen core, and on our test molecules r²SCAN's 2p shifts of Al, Si, P and S were on average 6 to 7% larger than all-electron PySCF's, by up to 0.6 eV, and some metals' were off by as large a share or more. A small shift whose initial- and final-state parts nearly cancel can be off by a larger one. A member with unlike atoms of an element gives the sort that its note names. Unless the quantity names an element, that atom can be of another element from one member to the next, as the one that binds comes first. Outside metals each face has its own zero, its vacuum level, so a change of binding energy between faces includes that of their potentials, and spectra wouldn't show it as it stands. Members can differ in their site and coverage, and their own records have the known errors."], "members": [{"member": "hydroxylated α-Al₂O₃(0001), with 15.3 bridging OH per nm²", "note": "1s of C in APTES (which has no bond to the surface), bonded to 3 H and C; counted from free APTES's C bonded to 3 H and C; its sort is unchecked against measurements", "r²SCAN": -0.26, "HSE06": -0.25, "PBEsol": -0.32}, {"member": "α-cristobalite SiO₂(101) with 4.9 single silanols per nm²", "note": "1s of C in APTES (which has no bond to the surface), bonded to 3 H and C; counted from free APTES's C bonded to 3 H and C; its sort is unchecked against measurements", "r²SCAN": -0.11, "HSE06": -0.12, "PBEsol": -0.18}, {"member": "hydroxylated monoclinic ZrO₂(-111), with 4.5 bridging OH per nm²", "note": "1s of C in APTES, bonded to 3 H and C; counted from free APTES's C bonded to 3 H and C; its sort is unchecked against measurements", "r²SCAN": -0.32, "HSE06": -0.3, "PBEsol": -0.4}], "agreement": {"margin": 0.1, "all methods": {"on_each_member's_sign": {"agree": 3, "disagree": 0}, "on_each_pair's_order": {"agree": 2, "disagree": 0, "too_close_to_tell": 1}}, "HSE06 against r²SCAN": {"on_each_member's_sign": {"agree": 3, "disagree": 0}, "on_each_pair's_order": {"agree": 2, "disagree": 0, "too_close_to_tell": 1}, "mean_difference": 0.00667, "mean_absolute_difference_as_percent_of_the_mean_size": 5.8, "mean_absolute_difference_in_changes_between_members_as_percent_of_their_mean_size": 14.3}, "PBEsol against r²SCAN": {"on_each_member's_sign": {"agree": 3, "disagree": 0}, "on_each_pair's_order": {"agree": 2, "disagree": 0, "too_close_to_tell": 1}, "mean_difference": -0.07, "mean_absolute_difference_as_percent_of_the_mean_size": 30.4, "mean_absolute_difference_in_changes_between_members_as_percent_of_their_mean_size": 9.5}}}, {"quantity": "shift from free APTES's C bonded to 2 H and 2 C, in eV", "methods_and_checks": ["Plane-wave PAW DFT in VASP 6.6.1, as the difference of total energies with and without a core hole, corrected on a surface for the hole's periodic images. Each functional takes the same structure, which r²SCAN+rVV10 in our DFT code relaxed, mostly from a learned potential's proposal. Each element's binding energies are tied to one measured line, so the functionals' agreement on their size shows little, and it's their changes between members that test them. The runs have a frozen core, and on our test molecules r²SCAN's 2p shifts of Al, Si, P and S were on average 6 to 7% larger than all-electron PySCF's, by up to 0.6 eV, and some metals' were off by as large a share or more. A small shift whose initial- and final-state parts nearly cancel can be off by a larger one. A member with unlike atoms of an element gives the sort that its note names. Unless the quantity names an element, that atom can be of another element from one member to the next, as the one that binds comes first. Outside metals each face has its own zero, its vacuum level, so a change of binding energy between faces includes that of their potentials, and spectra wouldn't show it as it stands. Members can differ in their site and coverage, and their own records have the known errors."], "members": [{"member": "hydroxylated α-Al₂O₃(0001), with 15.3 bridging OH per nm²", "note": "1s of C in APTES (which has no bond to the surface), bonded to 2 H and 2 C; counted from free APTES's C bonded to 2 H and 2 C; its sort is unchecked against measurements", "r²SCAN": -0.17, "HSE06": -0.17, "PBEsol": -0.22}, {"member": "α-cristobalite SiO₂(101) with 4.9 single silanols per nm²", "note": "1s of C in APTES (which has no bond to the surface), bonded to 2 H and 2 C; counted from free APTES's C bonded to 2 H and 2 C; its sort is unchecked against measurements", "r²SCAN": 0.46, "HSE06": 0.45, "PBEsol": 0.41}, {"member": "hydroxylated monoclinic ZrO₂(-111), with 4.5 bridging OH per nm²", "note": "1s of C in APTES, bonded to 2 H and 2 C; counted from free APTES's C bonded to 2 H and 2 C; its sort is unchecked against measurements", "r²SCAN": -0.04, "HSE06": -0.02, "PBEsol": -0.09}, {"member": "hydroxylated monoclinic HfO₂(-111), with 2.3 terminal OH and 2.3 bridging OH per nm²", "note": "1s of C in APTES, bonded to 2 H and 2 C; counted from free APTES's C bonded to 2 H and 2 C; its own record has a doubt; its sort is unchecked against measurements", "r²SCAN": -0.39, "HSE06": -0.38, "PBEsol": -0.44}], "agreement": {"margin": 0.1, "all methods": {"on_each_member's_sign": {"agree": 3, "disagree": 0, "too_close_to_tell": 1}, "on_each_pair's_order": {"agree": 6, "disagree": 0}}, "HSE06 against r²SCAN": {"on_each_member's_sign": {"agree": 3, "disagree": 0, "too_close_to_tell": 1}, "on_each_pair's_order": {"agree": 6, "disagree": 0}, "mean_difference": 0.005, "mean_absolute_difference_as_percent_of_the_mean_size": 3.8, "mean_absolute_difference_in_changes_between_members_as_percent_of_their_mean_size": 3.7}, "PBEsol against r²SCAN": {"on_each_member's_sign": {"agree": 3, "disagree": 0, "too_close_to_tell": 1}, "on_each_pair's_order": {"agree": 6, "disagree": 0}, "mean_difference": -0.05, "mean_absolute_difference_as_percent_of_the_mean_size": 18.9, "mean_absolute_difference_in_changes_between_members_as_percent_of_their_mean_size": 0.0}}}, {"quantity": "shift from the substrate's own line, of a surface atom that the species has changed, in eV", "methods_and_checks": ["Plane-wave PAW DFT in VASP 6.6.1, as the difference of total energies with and without a core hole, corrected on a surface for the hole's periodic images. Each functional takes the same structure, which r²SCAN+rVV10 in our DFT code relaxed, mostly from a learned potential's proposal. Each element's binding energies are tied to one measured line, so the functionals' agreement on their size shows little, and it's their changes between members that test them. The runs have a frozen core, and on our test molecules r²SCAN's 2p shifts of Al, Si, P and S were on average 6 to 7% larger than all-electron PySCF's, by up to 0.6 eV, and some metals' were off by as large a share or more. A small shift whose initial- and final-state parts nearly cancel can be off by a larger one. A member with unlike atoms of an element gives the sort that its note names. Unless the quantity names an element, that atom can be of another element from one member to the next, as the one that binds comes first. Outside metals each face has its own zero, its vacuum level, so a change of binding energy between faces includes that of their potentials, and spectra wouldn't show it as it stands. Members can differ in their site and coverage, and their own records have the known errors."], "members": [{"member": "hydroxylated monoclinic ZrO₂(-111), with 4.5 bridging OH per nm²", "note": "3d5/2 of surface Zr bonded to 6 O, and to N of the species; its sort is unchecked against measurements", "r²SCAN": 0.16, "HSE06": 0.19, "PBEsol": 0.14}, {"member": "hydroxylated monoclinic HfO₂(-111), with 2.3 terminal OH and 2.3 bridging OH per nm²", "note": "4f7/2 of surface Hf bonded to 6 O, and to O of the species; its own record has a doubt; its sort is unchecked against measurements", "r²SCAN": -0.14, "HSE06": -0.14, "PBEsol": -0.14}], "agreement": {"margin": 0.1, "all methods": {"on_each_member's_sign": {"agree": 2, "disagree": 0}, "on_each_pair's_order": {"agree": 1, "disagree": 0}}, "HSE06 against r²SCAN": {"on_each_member's_sign": {"agree": 2, "disagree": 0}, "on_each_pair's_order": {"agree": 1, "disagree": 0}, "mean_difference": 0.015, "mean_absolute_difference_as_percent_of_the_mean_size": 10.0, "mean_absolute_difference_in_changes_between_members_as_percent_of_their_mean_size": 10.0}, "PBEsol against r²SCAN": {"on_each_member's_sign": {"agree": 2, "disagree": 0}, "on_each_pair's_order": {"agree": 1, "disagree": 0}, "mean_difference": -0.01, "mean_absolute_difference_as_percent_of_the_mean_size": 6.7, "mean_absolute_difference_in_changes_between_members_as_percent_of_their_mean_size": 6.7}}}]}